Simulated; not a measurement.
{"formula": "Ru", "space_group": "P6_3/mmc", "property": "the elastic constants, and the bulk, shear and Young's moduli", "method": {"name": "small strains, starting from the crystal as relaxed in SCAN", "program": "VASP 6.6.1", "run_in": "SCAN", "as_run": ["VASP strained the relaxed crystal, in SCAN."], "in_general": "The cell is strained slightly along each independent direction, its atoms are relaxed, and the elastic constants are read from the stresses, in the ground state's own method and magnetic order. The moduli are Hill's means for a dense polycrystal at 0 K. They say how a perfect crystal gives at first, and nothing of when it yields or breaks. Our DFT code, VASP or ABINIT gives the forces and stresses, and our own scripts fit the constants to them. Outside our DFT code they also relax the atoms, and they correct VASP's stress for its cutoff."}, "notes": ["VASP strained the relaxed crystal, in SCAN."], "values": {"bulk_modulus_in_GPa": 356, "shear_modulus_in_GPa": 218, "Young's_modulus_in_GPa": 543}, "structure": {"cell": {"a": 2.696, "c": 4.243}, "sites": [["Ru", "2c", "1/3", "2/3", 0.25]], "relaxed_in": "SCAN", "starting_structure": "a measured one from the Crystallography Open Database"}, "notes_on_the_results": {"notes": ["Elastic constants in GPa (atoms relaxed under strains of about 2%, x along a and y in the plane of a and b): C₁₁ = 633, C₁₂ = 207, C₁₃ = 200, C₃₃ = 725, C₄₄ = 209.", "A polycrystal, by Hill's mean: bulk modulus 356 GPa, shear modulus 218 GPa, Young's modulus 543 GPa, Poisson's ratio 0.25."]}, "run_times": {"this_calculation": ["The learned potential PET-OMat, finite-difference Hessian to precondition DFT's relaxation, 4 runs (2 atoms): 1 to 9 s each on 4 vCPUs (Intel Xeon), summing to 19 s.", "VASP, SCAN relaxation in a fixed cell for the elastic constants, 2 runs (2 atoms, 17,100 k-points, 1 step): 1.7 to 1.8 min each on 16 vCPUs (AMD EPYC).", "VASP, SCAN relaxation in a fixed cell for the elastic constants, 2 runs (2 atoms, 17,100 k-points): 6.5 min (3 steps) and 14 min (2 steps) on 32 vCPUs (AMD EPYC).", "Together these used 12 vCPU-hours."]}}